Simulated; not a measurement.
{"formula": "Li2Pt3B", "space_group": "P4_332", "property": "relaxed structure and ground state", "method": {"name": "r²SCAN0", "program": "dft", "in_general": "The crystal is relaxed with density functional theory in a plane-wave PAW code, using r²SCAN0, a hybrid of r²SCAN with a quarter of exact exchange, with spin. DFT starts from a learned potential's guess (PET-MAD or PET-OMat) where that lies near the starting structure, and from the starting structure too where the guess goes far. A few collinear magnetic orders are tried wherever a moment survives, and the relaxation keeps the starting symmetry unless such an order lowers it. All this is at 0 K, for perfectly ordered crystals, without zero-point energy, spin–orbit coupling, a Hubbard U or long-range dispersion forces. Here r²SCAN relaxes each crystal first and searches its magnetic orders. r²SCAN0 then relaxes it again on a coarser k-mesh, and its energy is corrected to the usual mesh by the change that r²SCAN shows between the two. In HSE06, where we tested it, that leaves an error of about 2 meV per atom in an insulator, and up to 20 in a metal. Where both functionals give a crystal no moments and a gap of over 0.15 eV, and r²SCAN shows that the coarser mesh displaces its structure, that is corrected in the same way."}, "notes": ["r²SCAN0 began from r²SCAN's result, and ran on a coarser k-mesh. Its energy is corrected to the usual mesh by the change that r²SCAN shows between the two, which in a metal leaves it uncertain by 5 to 20 meV per atom."], "caution": "Some of these results are doubtful; see the notes after them.", "values": {"volume_Å3_per_atom": 12.84, "density_g_per_cm3": 13.14, "band_gap_eV": 0.0, "magnetic_order": "none"}, "structure": {"cell": {"a": 6.755}, "sites": [["Li", "8c", 0.4454, 0.4454, 0.4454], ["Pt", "12d", 0.125, 0.6899, 0.5601], ["B", "4a", 0.125, 0.125, 0.125]], "relaxed_in": "r²SCAN0", "starting_structure": "a measured one from the Crystallography Open Database", "before_relaxation": {"space_group": "P4_332", "cell": {"a": 6.755}, "sites": [["Li", "8c", 0.457, 0.457, 0.457], ["Pt", "12d", 0.125, 0.6921, 0.5579], ["B", "4a", 0.125, 0.125, 0.125]]}}, "measured": ["Measured at an unlisted temperature: a = 6.755 Å (Eibenstein and Jung, Journal of Solid State Chemistry, 1997; COD 1511225). The relaxed volume is the same. In the measured cell, the relaxed fractional coordinates put every atom within 0.14 Å of its measured place. One Pt atom's 2 nearest Li in the measured crystal lie at a mean of 2.63 Å, and in the relaxed one the same atoms lie at a mean of 2.75 Å. Either the calculation or the measurement may be at fault, since published coordinates are often much less sure than the cell."], "notes_on_the_results": {"notes": ["Relaxed Li₂Pt₃B: space group P4_332, 24 atoms in the primitive cell, 12.84 Å³ per atom, 13.14 g/cm³", "Neighbours: Li has 3 Li at 2.57 Å and 9 Pt (3 at 2.75, 3 at 2.80 and 3 at 2.83 Å). Pt has 2 B at 2.15 Å (149° apart), 6 Li (2 at 2.75, 2 at 2.80 and 2 at 2.83 Å) and 4 Pt at 2.75 Å. B has 6 Pt at 2.15 Å.", "Formation energy: −0.727 eV per atom, from bcc Li (space group Im-3m), fcc Pt (space group Fm-3m; taken without spin, since in our test a weakly magnetic state that lay 0.09 eV per atom lower on a coarse k-mesh couldn't be kept through a relaxation) and α-rhombohedral B (space group R-3m).", "Magnetism: no moments. No lower state with moments came from a search in r²SCAN, or from a start with high spins in r²SCAN0.", "r²SCAN had relaxed the crystal to 13.03 Å³ per atom.", "Band gap (r²SCAN0): none, so it is a metal."], "on_the_method": {"caveats": ["Formation energy: −0.727 eV per atom, from bcc Li (space group Im-3m), fcc Pt (space group Fm-3m; taken without spin, since in our test a weakly magnetic state that lay 0.09 eV per atom lower on a coarse k-mesh couldn't be kept through a relaxation) and α-rhombohedral B (space group R-3m)."]}}, "run_times": {"this_calculation": ["r²SCAN single point, 5 runs (24 atoms): from 8 s (54 k-points) to 30 s (108 k-points, spin-polarised, light settings) on 4 vCPUs (AMD EPYC), summing to 1.7 min.", "r²SCAN single point, 2 runs (24 atoms, 500 k-points): 9 to 12 s each on 16 vCPUs (AMD EPYC).", "r²SCAN relaxation (24 atoms, 128 k-points, 4 steps): 10 s on 16 vCPUs (AMD EPYC).", "r²SCAN0 single point (24 atoms, 54 k-points): 2.2 min on 16 vCPUs (Intel Xeon).", "r²SCAN0 single point, 2 runs (24 atoms, 54 k-points, spin-polarised): 3.2 to 3.3 min each on 32 vCPUs.", "r²SCAN0 relaxation (24 atoms, 54 k-points, 5 steps): 9.7 min on 16 vCPUs (AMD EPYC).", "Together these used 6.9 vCPU-hours."]}}